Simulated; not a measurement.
{"formula": "Mg2Pb", "space_group": "Fm-3m", "property": "Seebeck coefficient against doping and temperature", "of": {"carriers": "electrons"}, "method": {"name": "Boltzmann equation at a constant relaxation time, on r²SCAN's bands with spin–orbit coupling", "program": "The DFT code and BoltzTraP2 26.3.1", "known_error": "In our tests on six undoped semimetals at 300 K, it had the wrong sign in four, and missed the measured coefficients by 9 to 177 μV/K. In later tests with the DFT code on ScAs and WSi₂, whose bands overlap by over 1 eV, it had the right signs, and missed their small coefficients by up to 7 μV/K. Our only test on a doped crystal whose bands overlap by over 0.1 eV in r²SCAN was Cu₃SbSe₄, which is really a semiconductor, and there it missed measured coefficients by up to 340 μV/K."}, "notes": ["BoltzTraP2 interpolated the bands from 548 k-points that symmetry leaves distinct, and misses further points near the edges by about 1 meV.", "Each mass is that of one parabolic band with as many electrons and the same conductivity or Seebeck coefficient. Those are of the electrons alone, and count the undoped crystal's own among them.", "While one sign of carrier conducts, the coefficient depends on how the relaxation time changes with energy, and not on its length. The second set of values has scattering in proportion to the density of states, which in doped crystals missed measurements by more, nearly always falling short, and sometimes had the wrong sign. Among undoped semimetals it had the measured sign in CoSi, NbP, NbAs, TaAs and ScAs, but on r²SCAN's bands not in Fe₂VAl.", "Doping only moves the Fermi level in the static crystal's bands, which is crude at 10²¹ per cm³. Phonon drag and polarons are left out, and whether the crystal can be so doped or so heated isn't calculated.", "The remaining notes are on the crystal's structure and ground state.", "Without spin–orbit coupling, the gap in r²SCAN of a compound of Pb, Bi or Po can be far wider than the real one, as it is in PbTe and Bi₂Te₃.", "With spin–orbit coupling a gap in r²SCAN is usually too narrow, so it needn't be nearer the real one than the gap without."], "caution": "Some of these results are doubtful; see the notes after them.", "structure": {"cell": {"a": 6.83}, "sites": [["Mg", "8c", 0.25, 0.25, 0.25], ["Pb", "4a", 0, 0, 0]], "relaxed_in": "r²SCAN", "starting_structure": "a measured one from the Crystallography Open Database"}, "values": {"net_doping_per_cm3": [1e+18, 1e+19, 1e+20, 1e+21], "seebeck_coefficient_microvolt_per_K": {"300 K": [-61, -64, -76, -42], "600 K": [-76, -80, -103, -80], "900 K": [-83, -87, -111, -112]}, "seebeck_coefficient_with_scattering_by_density_of_states_microvolt_per_K": {"300 K": [34, 30, -9, -27], "600 K": [30, 29, 8, -49], "900 K": [21, 20, 7, -59]}, "conductivity_over_relaxation_time_1e18_per_ohm_m_s": {"300 K": [17, 17, 23, 100], "600 K": [22, 22, 27, 110], "900 K": [29, 29, 34, 110]}, "undoped_seebeck_coefficient_microvolt_per_K": {"300 K": -61, "600 K": -76, "900 K": -83}, "undoped_seebeck_coefficient_with_scattering_by_density_of_states_microvolt_per_K": {"300 K": 34, "600 K": 31, "900 K": 21}, "undoped_conductivity_over_relaxation_time_1e18_per_ohm_m_s": {"300 K": 16, "600 K": 22, "900 K": 29}, "undoped_carriers_of_each_sign_per_cm3": {"300 K": 7.7e+19, "600 K": 1.1e+20, "900 K": 1.5e+20}, "fermi_level_above_the_conduction_band_bottom_eV": {"300 K": [0.03, 0.04, 0.07, 0.25], "600 K": [0.01, 0.02, 0.05, 0.25], "900 K": [-0.01, -0.01, 0.03, 0.23]}, "conductivity_mass_in_electron_masses": {"300 K": [0.25, 0.25, 0.26, 0.27], "600 K": [0.26, 0.26, 0.26, 0.27], "900 K": [0.26, 0.26, 0.26, 0.27]}, "seebeck_mass_in_electron_masses": {"300 K": [1.4, 1.4, 1.4, 1.4], "600 K": [1.4, 1.4, 1.4, 1.4], "900 K": [1.4, 1.4, 1.4, 1.5]}, "highest_power_factor_over_relaxation_time_1e10_W_per_m_K2_s": {"300 K": 19, "600 K": 68, "900 K": 130}, "doping_at_that_power_factor_per_cm3": {"300 K": 6e+20, "600 K": 1e+21, "900 K": 1e+21}, "seebeck_coefficient_at_that_power_factor_microvolt_per_K": {"300 K": -54, "600 K": -80, "900 K": -112}, "with_a_coefficient_of_at_least_100_microvolt_per_K": {"highest_power_factor_over_relaxation_time_1e10_W_per_m_K2_s": {"600 K": 63}, "doping_at_that_power_factor_per_cm3": {"600 K": 5e+20}, "seebeck_coefficient_at_that_power_factor_microvolt_per_K": {"600 K": -101}}, "overlap_of_these_bands_eV": 0.2}, "ground_state": {"method": "r²SCAN", "program": "dft", "energy_above_hull_meV_per_atom": 0, "magnetic_order": "none"}, "notes_on_the_results": {"notes": ["The undoped crystal's own electrons and holes change the coefficient by 10 μV/K or more up to 10²⁰ per cm³ at 300 K, up to 10²⁰ at 600 K and up to 10²⁰ at 900 K, and the second set's often at heavier doping and lower temperature too. Those values hang on the overlap, and on giving electrons and holes the same relaxation time. r²SCAN can close a real gap. HSE06 gives these bands no gap.", "The bands have an overlap of 0.20 eV, against a gap of 0.26 eV without spin–orbit coupling. A narrow gap or an overlap can change much with the method, and these results with it.", "Within 0.3 eV of their bottom, the conduction bands have minima at X (3 valleys, shared by 2 bands). Valleys with a barrier of under 15 meV between them count as one.", "The undoped values hang on the overlap, and the coefficient above all on the assumption that electrons and holes have the same relaxation time. At 300, 600 and 900 K the two sets disagree even in its sign, so the bands alone don't settle it.", "The highest power factor is sought among the dopings of 10¹⁷ to 10²¹ per cm³ that give the coefficient the carriers' own sign, and leave the Fermi level within 0.5 eV of the overlap. At 600 and 900 K it is still rising at one of those limits. At 300 and 600 K its coefficient is under 100 μV/K in size, so the carriers' own conduction of heat would leave a poor thermoelectric.", "The remaining notes are on the crystal's structure and ground state.", "Spin–orbit coupling takes the ground state's density of states at the Fermi level from 0.00 to 0.05 per eV per atom."]}, "run_times": {"this_property": ["r²SCAN+SOC single point with band energies, 2 runs (3 atoms, 6×6×6 k-mesh): 5 s (bands at 29 k-points) and 16 s (bands at 116 k-points) on 4 vCPUs.", "r²SCAN+SOC single point with band energies, 2 runs (3 atoms, 6×6×6 k-mesh): 6 s (bands at 197 k-points) and 8 s (bands at 246 k-points) on 16 vCPUs (AMD EPYC).", "BoltzTraP2, band interpolation and Boltzmann transport (3 atoms, 4 bands, 548 irreducible k-points): 27 s on 4 vCPUs (AMD EPYC).", "BoltzTraP2, band interpolation and search for valleys (3 atoms, 4 bands, 548 irreducible k-points): 27 s on 4 vCPUs (AMD EPYC).", "Together these used 8.7 vCPU-minutes."]}}